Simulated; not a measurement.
{"formula": "LaInGe2", "space_group": "P4/mmm", "property": "relaxed structure and formation energy", "method": {"name": "r²SCAN", "program": "dft", "known_error": "On alloys and other crystals with few anions or none in our tests, it missed measured formation enthalpies by 0.05 eV per atom and volumes by 1.5% on average. Its competing phases and elements may have used any of our builds. Put on one zero, their energies agreed within 0.13 meV per atom in nine of ten, but about one magnetic run in fifty ended in another state."}, "notes": ["A learned potential took the relaxation's first steps, and DFT finished it. No distortion of lower symmetry was looked for, except any that an order of spins or orbitals brings, so the crystal may be unstable against one.", "The hull is built from a list of measured and predicted phases of these elements, in the same method. Most of those were relaxed by a learned potential and then loosely by DFT, which in a few left the potential's cell as it was.", "The states at the Fermi level are averaged over about 0.1 eV.", "The formation energy is relative to double hcp La, tetragonal In and diamond Ge.", "Our list of phases has no other structure of this formula, so none was compared."], "structure": {"cell": {"a": 4.693, "c": 4.273}, "sites": [["La", "1a", 0, 0, 0], ["In", "1c", 0.5, 0.5, 0], ["Ge", "2e", 0, 0.5, 0.5]], "relaxed_in": "r²SCAN", "before_relaxation": {"source": "a calculated one from the Alexandria database", "space_group": "P4/mmm", "cell": {"a": 4.721, "c": 4.271}, "sites": [["La", "1a", 0, 0, 0], ["In", "1c", 0.5, 0.5, 0], ["Ge", "2e", 0, 0.5, 0.5]]}}, "values": {"formation_energy_eV_per_atom": -0.474, "energy_above_hull_meV_per_atom": 107, "cohesive_energy_eV_per_atom": 4.0, "band_gap_eV": 0.0, "states_at_fermi_level_per_eV_per_atom": 0.44, "unenhanced_sommerfeld_coefficient_mJ_per_K2_per_mol_of_atoms": 1.05, "density_g_per_cm3": 7.04, "volume_Å3_per_atom": 23.53, "magnetic_order": "none", "dimensions_of_bonding": 3, "is_polar": false, "nearest_neighbours_Å": {"In–Ge": 3.17, "La–Ge": 3.17}, "neighbours": {"La": "8 Ge at 3.17 Å and 4 In at 3.32 Å [cuboctahedron]", "In": "8 Ge at 3.17 Å and 4 La at 3.32 Å", "Ge": "4 La at 3.17 Å and 4 In at 3.17 Å"}, "shortest_distances_of_other_pairs_Å": {"Ge–Ge": 3.32}, "lowest_mixture_of_other_formulas": [{"formula": "La6Ge11", "space_group": "P2_1/c", "share_of_atoms": 0.472, "formation_energy_eV_per_atom": -0.808, "structure_is_from": "the Materials Project"}, {"formula": "LaIn3", "space_group": "P6_3/mmc", "share_of_atoms": 0.333, "formation_energy_eV_per_atom": -0.598, "structure_is_by_analogy": true}, {"formula": "Ge", "share_of_atoms": 0.194}], "energy_above_that_mixture_meV_per_atom": 107}, "notes_on_the_results": {"notes": ["No moments survive from a start with parallel spins."]}, "run_times": {"relaxation_and_ground_state": ["The learned potential PET-MAD, first guess at the structure, which DFT may not use (4 atoms): 10 s on 4 vCPUs (Intel Xeon).", "r²SCAN single point, 3 runs (4 atoms): from 6 s (96 k-points, spin-polarised) to 8 s (320 k-points, spin-polarised, light settings) on 4 vCPUs (AMD EPYC), summing to 20 s.", "r²SCAN relaxation (4 atoms, 384 k-points, 5 steps): 11 s on 4 vCPUs (AMD EPYC).", "r²SCAN relaxation (4 atoms, 2,156 k-points, 4 steps): 10 s on 16 vCPUs (AMD EPYC).", "r²SCAN single point with band energies (4 atoms, 432 k-points, bands at 228 k-points): 10 s on 4 vCPUs (AMD EPYC).", "Together these used 6.1 vCPU-minutes."]}}